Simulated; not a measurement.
{"property": "binding of a point defect to a dislocation", "host": "CdTe", "host_structure": "zinc-blende", "dislocation": "Frank partial of interstitial type", "burgers_vector": "1/3⟨111⟩, 3.79 Å long", "line": "⟨110⟩", "fault_plane": "{111}", "core": "Te core", "form": "a bonding that the learned potential proposed", "defect": "Cl in place of Te", "series": ["Substitutes for Te, and its vacancy, at the Frank partial of interstitial type (Te core) in CdTe, by defect", "Cl in place of Te at the dislocations of CdTe, by dislocation"], "definition": "The defect's energy in the perfect crystal less that at its best place found at the core, each over the same cell without it, so that a positive value means attraction. The defect is defined by the atoms added and removed, and may take any shape. The main value has the Fermi level at the middle of each method's own gap, and on each side the charge that HSE06 makes stable there, among those found. The cores' own bands keep their filling.", "cell": "A periodic cell of 624 atoms, 18.5 Å long along the line, has two straight dislocations of opposite sign, joined by a ribbon of extrinsic stacking fault. Each lies 24 Å from the nearest other, and the cell was strained to cancel its mean stress, except along the line. The two cores are chemically unlike, and can carry opposite charges, which shifts each one's electrostatic potential. One dislocation takes the defect.", "method": "Plane-wave PAW DFT in our DFT code, at 0 K, with no vibrations or spin–orbit coupling. Every run has a cutoff of 330 eV (the middle of its fade, and below the program's default for many elements), with our DFT code's larger frozen core for Cd and Te, and Gaussian smearing of 0.01 eV. r²SCAN relaxed the structures, at its own lattice. The values in HSE06 and a dielectric-dependent r²SCAN hybrid (13.3% exact exchange, which is 1/ε∞ in r²SCAN) are single points on those. Each supercell's energy follows our DFT code's search for lower electronic states, magnetic ones included. The reference is a perfect supercell of 576 atoms with the same length along the line. Forces are under 0.02 eV/Å, at the k-point (¼, ¼, ¼). Charged cells have Kumagai and Oba's correction, with r²SCAN's static permittivity (a mean of 10.7), and the two cells are aligned by the potential at the atoms farthest from the cores. A charge counts only where our own test finds its carriers bound to the defect, and not spread through the cell or along a core. A carrier that only a hybrid's own relaxation would trap is missed.", "search": "At the core the learned potential PET-MAD made 68 relaxations, from unlike sites and from random leaps. At each charge of the main search another learned potential relaxed 48 starts. DFT relaxed 30 structures: the lowest of those and some sites picked for their strain or bonding, and at other charges its own lowest and some with a bond opened. The perfect crystal was searched likewise, with 9 in DFT.", "known_errors": "This kind of calculation missed its small check against measurements. In Si, r²SCAN binds neutral O 44% and neutral B 90% more strongly than measured, and neutral Au 53% more weakly, though measurements average over sites. A weaker check of sites, mostly against images of nitride alloys, passed with 9 of 10: in eight cases in GaN, AlN and diamond (four from one experiment) r²SCAN puts the solute on the observed side of the core, as its size alone would, and in GaN it picks the dislocation that gathers more Al, but not the one that gathers more Mg. Binding energies in other hosts, and the charge levels, are unchecked. In 15 repeats, a cell with 1.8 times the atoms changed r²SCAN's binding by 0.025 eV (3%) on average, and by up to 0.08 eV (20%) for a charged dopant in GaAs. In 5, a longer line changed it by 0.016 eV (1%) on average. In 29 random cases, two searches from different seeds, one twice as wide and neither with exchanges of atoms, gave main values within 0.05 eV in 25. For a vacancy and an interstitial in SiC they differed by 0.6 and 0.7 eV (19 and 66%). In 6 cases the energy at some charge differed by over 0.1 eV, so the other charges and the levels are less sure. On 67 bindings in 14 semiconductors, r²SCAN in VASP differed by 0.024 eV (2%) on average, and at most by 0.18 eV (43%), for Cu in InP. That leaves out five in which VASP ended in another spin state, and those in which it gave no value. In 58 tests of r²SCAN, PBEsol and RPBE on small cells, these settings gave forces within 0.5% of those at 600 eV with the default cores.", "doubts": ["A charged defect's binding here includes the electrostatic potential of a charged line, which depends on the distance to the other core, and in a real crystal on its screening.", "Some of these results are doubtful; see the notes after them."], "charge": {"at_the_core": 1, "in_the_perfect_crystal": 1}, "binding_energy_eV": {"r²SCAN": 0.67, "HSE06": 0.69, "dielectric-dependent r²SCAN hybrid": 0.72}, "agreement": "All find attraction. They span 0.05 eV, or 7% of their mean size.", "by_charge": {"+1": {"r²SCAN at the core": "3 Cd at 2.56–2.74 Å, 0.0 μB", "r²SCAN in the perfect crystal": "4 Cd at 2.91–2.92 Å, 0.0 μB", "binding_eV": {"r²SCAN": 0.67, "HSE06": 0.69}}, "0": {"r²SCAN at the core": "2 Cd at 2.55–2.58 Å, 1.0 μB", "r²SCAN in the perfect crystal": "leaves electrons in a band"}, "−1": {"r²SCAN at the core": "2 Cd at 2.54–2.55 Å, 0.0 μB", "r²SCAN in the perfect crystal": "leaves electrons in a band"}, "−2": {"r²SCAN at the core": "2 Cd at 2.53–2.58 Å, 1.0 μB, but not stable while the clean core is neutral, so the core itself may hold these carriers", "r²SCAN in the perfect crystal": "not calculated"}, "−3": {"r²SCAN at the core": "2 Cd at 2.52–2.60 Å, 0.0 μB, but not stable while the clean core is neutral, so the core itself may hold these carriers", "r²SCAN in the perfect crystal": "not calculated"}}, "charge_levels": {"about": "Transitions between the charges that count, in eV above the perfect crystal's valence edge, so with no shallow, hydrogen-like ones. HSE06 has only the charges that r²SCAN makes stable, or nearly so, in or near its gap, at the core or in the crystal. The core's are given only within the window in which the clean core stays neutral, as judged by the clean array's bands and by opening or forming a bond to trap two carriers, with like trials of one.", "r²SCAN": {"crystal's_gap": 1.17, "in_the_perfect_crystal": "none found", "window": [0.27, 1.13], "at_the_core": {"+1/−1": 0.5}, "binding_eV_with_the_Fermi_level_at_the_window's_ends": [0.67, 1.92]}, "HSE06": {"crystal's_gap": 1.52, "in_the_perfect_crystal": "none found", "window": [0.33, 1.44], "at_the_core": {"+1/−1": 0.8}, "binding_eV_with_the_Fermi_level_at_the_window's_ends": [0.69, 1.97]}}, "by_place": {"about": "r²SCAN's binding at each unlike place that it relaxed, with the charge +1 there and in the perfect crystal. It leaves out 3 where the defect didn't hold that charge or the other dislocation changed, which may be lower.", "columns": ["x from the core's middle (Å)", "y", "the clean site's volume (% over the crystal's)", "nearest atoms", "binding (eV)"], "rows": [[-2.1, -2.9, 6.3, "3 Cd at 2.56–2.74 Å", 0.67], [-0.9, -6.4, -2.2, "3 Cd at 2.66–2.78 Å", 0.52], [-4.9, 0.8, -6.2, "4 Cd at 2.73–3.02 Å", 0.35], [2.2, -2.2, 11.9, "2 Cd at 2.46–2.73 Å", 0.34], [0.3, 4.1, 20.8, "3 Cd at 2.64–3.07 Å", 0.33], [0.5, 4.2, 1.7, "3 Cd at 2.72–2.81 Å", 0.22], [-11.1, -10.8, 0.1, "4 Cd at 2.88–2.95 Å", 0.0, "between the dislocations"], [-1.2, 1.0, 20.7, "1 Te + 1 Cd at 2.41–2.75 Å", -0.42]]}, "structures_in_r²SCAN": {"about": "Of the main states. Atoms are given in Å from the guest, with z along the line, and at the core y normal to {111}. The crystal's nearest neighbours are 2.84 Å apart. A Löwdin charge depends on its basis, and suits only a comparison of the two places.", "clean_core": {"period_ang": 9.27, "in_9.27_ang_of_line": {"rings_of_3_4_5_or_7_atoms": {"4": 1, "5": 2, "7": 1}, "atoms_without_their_four_usual_neighbours": {"Cd bonded to 3 Te": 1, "Te bonded to 1 Cd and 2 Te": 1, "Te bonded to 2 Cd and 1 Te": 1, "Te bonded to 3 Cd": 3, "Te bonded to 3 Cd and 1 Te": 1}}, "shortest_and_longest_bonds_ang": {"Cd–Te": [2.69, 3.06], "Te–Te": [2.75, 2.81]}, "least_and_greatest_bond_angle_deg": [78, 152]}, "at_the_core": {"ang_from_the_core's_middle": 3.6, "side": "the extra half-plane's (compressed)", "clean_site's_Voronoi_volume_percent_over_the_crystal's": 6.3, "clean_site's_neighbours": {"Cd": 3}, "electron's_potential_energy_at_the_clean_site_over_the_far_atoms'_eV": 0.42, "nearest_atoms": "3 Cd at 2.56–2.74 Å", "ang_off_its_site": 0.71, "host_atoms_that_moved_over_0.3_bonds": 0, "Lowdin_charge_e": -0.65, "moment_added_to_the_cell_muB": 0.0, "charge_correction_eV": 0.06, "atoms": ["Cl 0.00 0.00 0.00", "Cd 1.27 0.97 -2.00", "Cd -2.59 0.70 -0.15", "Cd 0.21 -2.73 -0.08", "Te 1.72 -3.13 2.21", "Te -3.64 -0.21 2.24", "Te 1.71 -3.20 -2.39", "Te -2.65 3.50 -0.21", "Te -3.62 -0.17 -2.58", "Te 1.31 3.79 -1.95", "Te -2.38 -3.78 -0.15", "Te 4.03 1.22 1.72", "Te 0.44 0.32 -4.58", "Te 0.45 0.37 4.61", "Te 1.64 4.37 0.72", "Te 4.17 0.95 -2.40", "Cd 4.23 -1.62 2.05"]}, "in_the_perfect_crystal": {"nearest_atoms": "4 Cd at 2.91–2.92 Å", "ang_off_its_site": 0.0, "host_atoms_that_moved_over_0.3_bonds": 0, "Lowdin_charge_e": -0.69, "moment_added_to_the_cell_muB": 0.0, "charge_correction_eV": 0.06, "atoms": ["Cl 0.00 0.00 0.00", "Cd 2.74 0.97 0.00", "Cd 0.00 -2.91 0.00", "Cd -1.38 0.97 -2.39", "Cd -1.37 0.97 2.39", "Te 3.97 -0.02 -2.32", "Te 1.34 -3.74 -2.32", "Te 2.63 3.77 0.00", "Te -1.32 3.77 -2.28", "Te 3.97 -0.02 2.32", "Te -1.31 3.77 2.28", "Te -4.00 -0.02 -2.28", "Te 1.34 -3.74 2.32", "Te -4.00 -0.02 2.28", "Te -2.68 -3.74 0.00", "Te 0.02 -0.02 -4.61", "Te 0.02 -0.02 4.61"]}}, "notes_on_the_results": {"doubts": ["With the guest replaced by Te again, the dislocation relaxed up to 0.31 eV below the clean cell in r²SCAN. In every method such a fall is taken off the binding of each state whose core has changed in that way, which the main one's hasn't. A state that is only about halfway there is unsure by the whole fall, and a level includes any difference between its two charges' falls."]}, "run_times": ["r²SCAN relaxation of the host alone in the dipole's cell, with a search for lower electronic states, in our DFT code (624 atoms): 90 s on one H100.", "a search of a defect's sites and shapes, with the learned potential PET-MAD, 2 runs (576 to 624 atoms): 186 to 400 s each on 16 vCPUs (AMD EPYC, AMD EPYC 9755).", "r²SCAN relaxation of the defect in the dipole's cell, with a search for lower electronic states, in our DFT code, 30 runs (624 atoms): 91 to 479 s each on one H100.", "relaxations with a learned potential, and not DFT, 8 runs (576 to 624 atoms): 5 to 12 s each on one shared H100.", "r²SCAN relaxation of the host after the guest has left, in the dipole's cell, with a search for lower electronic states, in our DFT code, 5 runs (624 atoms): 148 to 176 s each on one H100.", "HSE06 single point of the defect in the dipole's cell, with a search for lower electronic states, in our DFT code, 3 runs (624 atoms): 214 to 221 s each on one H100.", "HSE06 single point of the host alone in the dipole's cell, with a search for lower electronic states, in our DFT code (624 atoms): 216 s on one H100.", "r²SCAN relaxation of carriers that the clean core traps, in the dipole's cell, with a search for lower electronic states, in our DFT code, 10 runs (624 atoms): 137 to 560 s each on one H100.", "HSE06 single point of carriers that the clean core traps, in the dipole's cell, with a search for lower electronic states, in our DFT code, 3 runs (624 atoms): 194 to 217 s each on one H100.", "dielectric-dependent r²SCAN hybrid single point of the defect in the dipole's cell, with a search for lower electronic states, in our DFT code (624 atoms): 297 s on one H100.", "dielectric-dependent r²SCAN hybrid single point of the host alone in the dipole's cell, with a search for lower electronic states, in our DFT code (624 atoms): 301 s on one H100.", "r²SCAN relaxation of the host alone in the perfect supercell, with a search for lower electronic states, in our DFT code (576 atoms): 61 s on one H100.", "r²SCAN relaxation of the defect in the perfect supercell, with a search for lower electronic states, in our DFT code, 9 runs (576 atoms): 69 to 101 s each on one H100.", "HSE06 single point of the defect in the perfect supercell, with a search for lower electronic states, in our DFT code (576 atoms): 181 s on one H100.", "HSE06 single point of the host alone in the perfect supercell, with a search for lower electronic states, in our DFT code (576 atoms): 135 s on one H200.", "dielectric-dependent r²SCAN hybrid single point of the defect in the perfect supercell, with a search for lower electronic states, in our DFT code (576 atoms): 247 s on one H100.", "dielectric-dependent r²SCAN hybrid single point of the host alone in the perfect supercell, with a search for lower electronic states, in our DFT code (576 atoms): 201 s on one H200."]}